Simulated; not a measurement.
{"formula": "Sr3Zn2Al", "space_group": "Pnma", "property": "electric field gradients and quadrupole couplings", "method": {"name": "r²SCAN", "program": "dft", "known_error": "In our tests on 74 crystals, 83 quadrupole couplings of various elements lay typically 10% from the measured ones, and within 25% four times in five, though small ones can be far off."}, "notes": ["The gradients are for atoms at rest. Vzz is the tensor's principal value of largest size. A coupling is the size of eQVzz/h, for the isotope's tabulated quadrupole moment Q (Stone, IAEA, INDC(NDS)-0833, 2021). A site's number counts its element's sites in the structure's order."], "caution": "Some of these results are doubtful; see the notes after them.", "values": {"sites": {"Sr1": {"Vzz_1e21_V_per_m2": -3.38, "asymmetry": 0.34, "isotope": "87Sr", "quadrupole_coupling_size_MHz": 24.9, "highest_NQR_line_MHz": 4.11}, "Sr2": {"Vzz_1e21_V_per_m2": 2.81, "asymmetry": 0.81, "isotope": "87Sr", "quadrupole_coupling_size_MHz": 20.8, "highest_NQR_line_MHz": 3.27}, "Sr3": {"Vzz_1e21_V_per_m2": 4.98, "asymmetry": 0.29, "isotope": "87Sr", "quadrupole_coupling_size_MHz": 36.7, "highest_NQR_line_MHz": 6.08}, "Zn1": {"Vzz_1e21_V_per_m2": -3.76, "asymmetry": 0.25, "isotope": "67Zn", "quadrupole_coupling_size_MHz": 11.1, "highest_NQR_line_MHz": 3.29}, "Zn2": {"Vzz_1e21_V_per_m2": -7.01, "asymmetry": 0.78, "isotope": "67Zn", "quadrupole_coupling_size_MHz": 20.7, "highest_NQR_line_MHz": 5.67}, "Al": {"Vzz_1e21_V_per_m2": -1.67, "asymmetry": 0.48, "Vzz_axis": "along b", "isotope": "27Al", "quadrupole_coupling_size_MHz": 5.91, "highest_NQR_line_MHz": 1.7}}}, "structure": {"cell": {"a": 12.873, "b": 4.617, "c": 13.21}, "sites": [["Sr", "4c", 0.0599, 0.25, 0.1207], ["Sr", "4c", 0.1994, 0.25, 0.803], ["Sr", "4c", 0.3799, 0.25, 0.0594], ["Zn", "4c", 0.2956, 0.25, 0.4827], ["Zn", "4c", 0.4561, 0.25, 0.8172], ["Al", "4c", 0.1262, 0.25, 0.3655]], "relaxed_in": "r²SCAN", "starting_structure": "a calculated one from the Alexandria database"}, "ground_state": {"method": "r²SCAN", "program": "dft", "energy_above_hull_meV_per_atom": 46, "magnetic_order": "none"}, "notes_on_the_results": {"notes": ["By Löwdin's projections, Al's p orbital along the axis of Vzz holds 1.05 electrons, and the two across it 0.98 each on average. These counts move charge from anions to cations, so they compare only between sites with like neighbours, and to about 0.03 electron. In our tests an imbalance of under 0.2 electron followed the gradient poorly.", "At Sr1, Sr2, Sr3, Zn1 and Zn2, a coarser mesh of k-points may change the gradient by up to a quarter, or by 0.04 × 10²¹ V/m² where it is small.", "Where the asymmetry is near 1, Vzz's sign and axis say little."]}, "run_times": {"this_property": ["r²SCAN single point with electric field gradients, 2 runs (24 atoms): 14 s (126 k-points) and 52 s (264 k-points) on 16 vCPUs.", "r²SCAN single point (24 atoms, 126 k-points): 25 s on 16 vCPUs (AMD EPYC).", "Together these used 24 vCPU-minutes."]}}